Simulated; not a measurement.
{"formula": "Xe", "space_group": "P6_3/mmc", "property": "band gap under pressure", "method": {"name": "r²SCAN+rVV10, from cells of slightly less and more volume with the shape and atoms relaxed, at 0 K", "program": "dft", "known_error": "In our tests of r²SCAN on nine mostly stiff crystals without moments, the gap's dE/d ln V was on average 1.0 eV from the measured one and its dE/dP 7 meV per GPa, though a soft crystal's error per GPa can be many times that."}, "notes": ["Its molecules, chains or layers are only weakly bound to one another, so the modulus, and any slope per GPa, is rough.", "The slopes leave out spin–orbit coupling, which can change them.", "The remaining notes are on the crystal's structure and ground state.", "In a crystal of molecules, the gap in r²SCAN+rVV10 was typically 35 to 45% narrower than by G₀W₀ in our tests.", "With spin–orbit coupling a gap in r²SCAN+rVV10 is usually too narrow, so it needn't be nearer the real one than the gap without."], "caution": "Some of these results are doubtful; see the notes after them.", "structure": {"cell": {"a": 4.326, "c": 7.063}, "sites": [["Xe", "2c", "1/3", "2/3", 0.25]], "relaxed_in": "r²SCAN+rVV10", "starting_structure": "a calculated one from the Materials Project"}, "values": {"gap_slope_with_pressure_meV_per_GPa": 124, "gap_slope_with_log_volume_eV": -0.52, "least_direct_gap_slope_with_log_volume_eV": -0.52, "hydrostatic_bulk_modulus_GPa": 4.2}, "measured": ["Measured on Xe (Fm-3m): bulk modulus 3.64 GPa.", "Measured on Xe (fcc, Fm-3m): bulk modulus 3.6 GPa (low temperature).", "Measured on Xe (solid, Fm-3m): bulk modulus 3.61 GPa."], "ground_state": {"method": "r²SCAN+rVV10", "program": "dft", "energy_above_hull_meV_per_atom": 0, "band_gap_eV": 6.83, "band_gap_with_spin_orbit_eV": 6.4, "magnetic_order": "none"}, "notes_on_the_results": {"notes": ["With 2% less and more volume (steps of 0.02 in ln V), and the shape and atoms relaxed, the pressure changes by +0.09 and −0.08 GPa, which is a bulk modulus of 4.2 GPa. Each 1% of volume changes a by 0.34% and c by 0.32%.", "The r²SCAN+rVV10 gap changes by +11 meV when squeezed and by −10 meV when stretched, so dE/d ln V is −0.52 eV and dE/dP is 123.9 meV per GPa.", "The gap stays direct, so the least direct gap has nearly the same slope.", "A slope of under 1 eV in the volume is within the method's error, so even its sign is unsure."]}, "run_times": {"this_property": ["r²SCAN+rVV10 relaxation in a fixed cell, 5 runs (2 atoms, 486 k-points, 1 step): 7 to 9 s each on 4 vCPUs (Intel Xeon), summing to 37 s.", "r²SCAN+rVV10 single point with band energies, 3 runs (2 atoms, 108 k-points, bands at 39 k-points): 5 to 8 s each on 4 vCPUs (Intel Xeon), summing to 21 s.", "Together these used 3.9 vCPU-minutes."]}}